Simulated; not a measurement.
{"property": "how strain changes a hop's barrier", "host": "zinc-blende AlAs", "formula": "AlAs", "defect": "an interstitial H", "symbol": "H_i", "method": "Plane-wave PAW DFT, in a supercell of 256 sites with one k-point away from Γ, Gaussian smearing of 0.01 eV and no symmetry, at 0 K and without vibrations, dispersion or spin–orbit coupling. The starts are the lowest form and the highest saddle of the lowest path for long-range travel that a search with elastic bands had found in r²SCAN, without strain and with an older build. r²SCAN relaxed the atoms to 0.005 eV/Å without strain, and to 0.01 at each strain of the series. The saddle, to twice those forces, came from a minimum-mode search that tested its curvature and order once but not its ends, and was mostly followed by relaxations across that mode and our own Newton steps along it. HSE06 and PBEsol each moved the atoms again, without strain. Each method has its own lattice and elastic constants, and its cutoff's middle is 570 eV in r²SCAN, 510 eV in HSE06 and 510 eV in PBEsol. Each relaxed cell was searched for lower electronic states. A strained one starts from the unstrained structure and magnetic order, so another form may come lower under strain. Dipoles come from the stress less the perfect supercell's, averaged over the defect's own symmetry. Charged formation energies have Kumagai and Oba's correction, with r²SCAN's static permittivity and its slope in the strain. Their dipoles take the band edge's own slope, in place of the program's estimated offset. A barrier is a plain difference of energies.", "known_error": "This kind missed its check against measurements. The main methods missed five measured migration volumes, all small, by 93% of their mean size on average. Only one was in a host with a gap, germanium, where r²SCAN has the right sign but over twice the size. No saddle's anisotropy was checked. A migration volume can depend on the supercell's size, mostly in oxides and Ge. In r²SCAN a larger supercell changed 13 of 77 migration volumes by over 10% and 0.5 Å³, with a median of 19% among those. Ten of them were among the 32 in oxides, and two among the five in Ge.", "definitions": "Strain and stress are positive in tension. The conventional cell's a lies along x and its b in the plane of x and y, and tensors are listed as xx, yy, zz, yz, xz and xy. The elastic dipole is minus the formation energy's slope in the strain, with the atoms' chemical potentials fixed. The relaxation volume is that energy's slope in the pressure, where 1 Å³ is 6.24 meV/GPa. It's the crystal's change of volume at a fixed number of sites. An atom's listed neighbours are only its nearest, and may leave out bonds that are over about a tenth longer. A charged defect's values depend on where its electrons go, and have the Fermi level tied to the valence band's top unless they name the conduction band. Where a strain splits either edge, dipoles and slopes take its mean. The barrier is the saddle's energy over the lowest form's, which needn't lie beside it, and leaves out the defect's formation. The migration dipole is the saddle's less the mean over the lowest form's orientations, and a positive migration volume means that pressure raises the barrier. Under biaxial strain the crystal is a film on the named plane with a free face, and under uniaxial stress a bar along the named direction with free sides, both by linear elasticity. Slopes are for the printed orientation under each equivalent plane or direction. The series takes at each sign the one that lowers the energy most, as if the defect could turn, and does so for the form and the saddle separately, so it gives the easiest copy of this hop, which needn't be enough for long-range travel. The barrier's slopes hold only while a strain splits the lowest form's orientations by less than kT.", "notes": ["This charge needn't be the stable one at a given Fermi level.", "At a biaxial strain of -2% in r²SCAN, the lowest form may have changed its form, as an atom moved 0.39 Å."], "host_crystal": {"space_group": "F-43m", "a_b_c_Å": {"r²SCAN": [5.679, 5.679, 5.679], "HSE06": [5.682, 5.682, 5.682], "PBEsol": [5.674, 5.674, 5.674]}, "volume_per_atom_Å3": {"r²SCAN": 22.89, "HSE06": 22.94, "PBEsol": 22.83}, "bulk_modulus_GPa": {"r²SCAN": 76, "HSE06": 76, "PBEsol": 72}, "elastic_constants_in_r²SCAN_GPa": {"C11": 116, "C12": 55, "C44": 58}, "band_gap_eV": {"r²SCAN": 1.81, "HSE06": 2.09, "PBEsol": 1.34}, "gap_under_pressure_meV_per_GPa": {"r²SCAN": -19.6, "HSE06": -20.7, "PBEsol": -23.3}}, "lowest_form": {"charge": 1, "net_spin_μB": 0, "structure_in_r²SCAN": {"point_group_within_0.04_Å": "3m", "in_words": "One H lies between the sites, with 1 As at 1.54 Å and 1 Al at 1.83 Å. The host's other largest moves are Al by 0.51 Å and As by 0.40 Å.", "nearest_atoms_Å": ["H 0.00 0.00 0.00", "As 0.89 -0.89 0.89", "Al -1.06 1.06 -1.06"]}, "Bader_charges_and_volumes_in_r²SCAN": "H -0.46 e and 8.4 Å³; the perfect host's Al +2.11 e and 7.2 Å³; the perfect host's As -2.11 e and 38.6 Å³", "elastic_dipole_eV": {"r²SCAN": [5.0, 5.0, 5.0, -1.1, 1.1, -1.1], "HSE06": [5.0, 5.0, 5.0, -1.1, 1.1, -1.1], "PBEsol": [4.9, 4.9, 4.9, -0.9, 0.9, -0.9]}, "relaxation_volume_Å3": {"r²SCAN": 10.6, "HSE06": 10.6, "PBEsol": 10.9}, "relaxation_volume_with_the_Fermi_level_at_the_conduction_band_Å3": {"r²SCAN": 7.5, "HSE06": 7.3, "PBEsol": 7.1}}, "saddle": {"charge": 1, "net_spin_μB": 0, "structure_in_r²SCAN": {"point_group_within_0.04_Å": "mm2", "in_words": "One H lies between the sites, with 1 Al at 1.78 Å and 2 As at 1.94 Å.", "nearest_atoms_Å": ["H 0.00 0.00 0.00", "Al 0.00 -1.78 0.00", "As 1.37 -0.06 -1.37", "As -1.37 -0.06 1.37"]}, "Bader_charges_and_volumes_in_r²SCAN": "H -0.25 e and 6.1 Å³", "elastic_dipole_eV": {"r²SCAN": [1.0, 3.3, 1.0, 0.0, 2.5, 0.0], "HSE06": [0.9, 3.3, 0.9, 0.0, 2.6, 0.0], "PBEsol": [1.1, 3.0, 1.1, 0.0, 2.4, 0.0]}, "relaxation_volume_Å3": {"r²SCAN": 3.8, "HSE06": 3.6, "PBEsol": 3.8}, "relaxation_volume_with_the_Fermi_level_at_the_conduction_band_Å3": {"r²SCAN": 0.6, "HSE06": 0.2, "PBEsol": 0.1}}, "hop": {"largest_moves_between_its_ends": "H by (-1.5, -0.1, 1.6) Å and Al by (0.6, 0.0, -0.6) Å", "barrier_eV": {"r²SCAN": 0.5, "HSE06": 0.56, "PBEsol": 0.34}, "migration_dipole_eV": {"r²SCAN": [-4.0, -1.7, -4.0, 0.0, 2.5, 0.0], "HSE06": [-4.1, -1.7, -4.1, 0.0, 2.6, 0.0], "PBEsol": [-3.8, -1.8, -3.8, 0.0, 2.4, 0.0]}, "migration_volume_Å3": {"r²SCAN": -6.8, "HSE06": -7.1, "PBEsol": -7.0}, "slopes_of_the_barrier": {"meV_per_%_of_biaxial_strain": {"(0 0 1), (1 0 0)": {"r²SCAN": 19, "HSE06": 19, "PBEsol": 18}, "(0 1 0)": {"r²SCAN": 64, "HSE06": 66, "PBEsol": 58}}, "meV_per_%_of_strain_under_uniaxial_stress": {"[1 1 0], [1 -1 0], [0 1 1], [0 1 -1]": {"r²SCAN": 9, "HSE06": 9, "PBEsol": 9}, "[1 0 -1]": {"r²SCAN": 57, "HSE06": 59, "PBEsol": 53}, "[1 0 1]": {"r²SCAN": 6, "HSE06": 6, "PBEsol": 4}}}, "classical_rates_with_an_assumed_prefactor_of_1e13_per_s": {"at_400_°C": {"log10_of_hops_per_s": {"r²SCAN": 9.3, "HSE06": 8.8, "PBEsol": 10.5}, "factor_at_1_GPa_of_pressure": {"r²SCAN": 2.1, "HSE06": 2.1, "PBEsol": 2.1}, "range_of_the_methods_in_decades": 1.7}}}, "agreement_of_the_methods": "Each of the defect's volumes and slopes has 3 methods. Of the 8 that aren't close to zero, they agree on every sign, and their range is a median 6% of the largest size.", "series_in_r²SCAN": {"hydrostatic_pressure": {"volume_change_%": [-1.5, 0.0, 1.5], "pressure_GPa": [1.17, 0.0, -1.1], "lowest_form": {"mean_distance_from_H_to_its_1_nearest_As_Å": [1.536, 1.54, 1.544]}, "saddle": {"mean_distance_from_H_to_its_1_nearest_Al_Å": [1.781, 1.783, 1.785]}, "barrier_eV": [0.451, 0.5, 0.548]}, "biaxial_strain_on_(0 0 1)_unless_another_is_named": {"strain_%": [-2.0, -1.0, 0.0, 1.0, 2.0], "stress_GPa": [-2.55, -1.23, 0.0, 1.15, 2.24], "volume_change_per_unit_strain": 1.05, "lowest_form": {"mean_distance_from_H_to_its_1_nearest_As_Å": [1.542, 1.541, 1.54, 1.543, 1.545]}, "saddle": {"plane": ["(0 1 0)", "(0 1 0)", null, "(0 0 1)", "(0 0 1)"], "mean_distance_from_H_to_its_1_nearest_Al_Å": [1.786, 1.787, 1.783, 1.787, 1.79]}, "barrier_eV": [0.39, 0.441, 0.5, 0.522, 0.546]}, "uniaxial_stress_along_[1 1 0]_unless_another_is_named": {"strain_%": [-1.0, 0.0, 1.0], "stress_GPa": [-1.2, 0.0, 1.15], "volume_change_per_unit_strain": 0.52, "lowest_form": {"direction": ["[1 1 0]", null, "[1 -1 0]"], "mean_distance_from_H_to_its_1_nearest_As_Å": [1.541, 1.54, 1.542]}, "saddle": {"direction": ["[1 0 -1]", null, "[1 0 1]"], "mean_distance_from_H_to_its_1_nearest_Al_Å": [1.787, 1.783, 1.783]}, "barrier_eV": [0.453, 0.5, 0.519]}}, "run_times": ["r²SCAN relaxation and search for lower states of the perfect supercell, in the DFT code (256 atoms): 209 s on 32 vCPUs (AMD EPYC).", "r²SCAN relaxation and search for lower states, in the DFT code (257 atoms): 246 s on 32 vCPUs (AMD EPYC).", "r²SCAN relaxations and searches for lower states under strain of the perfect supercell, in the DFT code, 7 runs (256 atoms): 354 to 927 s each on 32 vCPUs (AMD EPYC).", "r²SCAN relaxations and searches for lower states under strain, in the DFT code (257 atoms): 2,468 s on 32 vCPUs (AMD EPYC).", "r²SCAN saddle search and search for lower states, in the DFT code (257 atoms): 1,290 s on 32 vCPUs (AMD EPYC).", "r²SCAN saddle searches and searches for lower states under strain, in the DFT code (257 atoms): 2,120 s on 32 vCPUs (AMD EPYC).", "HSE06 relaxation and search for lower states of the perfect supercell, in the DFT code (256 atoms): 82 s on one H200.", "HSE06 relaxation and search for lower states, in the DFT code (257 atoms): 90 s on one H200.", "HSE06 saddle search and search for lower states, in the DFT code (257 atoms): 87 s on one H200.", "PBEsol relaxation and search for lower states of the perfect supercell, in the DFT code (256 atoms): 132 s on 32 vCPUs (AMD EPYC).", "PBEsol relaxation and search for lower states, in the DFT code (257 atoms): 201 s on 32 vCPUs (AMD EPYC).", "PBEsol saddle search and search for lower states, in the DFT code (257 atoms): 228 s on 32 vCPUs (AMD EPYC)."]}